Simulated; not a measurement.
{"subject": "Diffusion of one Nb adatom on monolayer MoS₂", "series": ["Adatoms on monolayer MoS₂, in which the adatom changes", "Nb adatoms on free-standing monolayers, in which the monolayer changes"], "substrate": "The cell has Mo₁₆S₃₂ and one adatom, in 12.69 × 12.69 Å at 60°, and is 18.6 Å high. The sheet is free-standing, with no atom held, and its unstrained r²SCAN+rVV10 lattice constant is 3.172 Å. The clean slab was relaxed in each semilocal method, also from one random shake, which found nothing lower by over 0.02 eV.", "method": {"r²SCAN+rVV10": "Plane-wave PAW in the DFT code, with a cutoff of 450 eV (the middle of a smooth one), 2 × 2 k-points centred on Γ, Gaussian smearing of 0.01 eV extrapolated to zero, and a dipole correction. Spin is collinear, with a free moment. Each site and saddle is converged to 0.03 eV/Å on DFT's own forces, and each saddle's DFT curvature along its path is negative or nearly zero, unless a doubt says otherwise. Forces had an SCF tolerance of 1e-6 eV an atom, which is looser than the default. Each energy had the default, and the program's search for lower electronic states.", "rev-vdW-DF2": "Converged in the same way at its own lattice constant (-0.1%), with a cutoff of 420 eV. Its points began at r²SCAN+rVV10's, and it had no search of its own for other sites or paths.", "PBEsol": "Converged in the same way at its own lattice constant (-1.0%), with a cutoff of 420 eV. Its points began at r²SCAN+rVV10's, and it had no search of its own for other sites or paths.", "HSE06+D3(BJ)": "Single points on r²SCAN+rVV10's structures, at 420 eV, with the search for lower electronic states. D3 has its published weights, under which its coefficients can jump along a path, so the barriers are HSE06's without it. Only each route's highest saddle was repeated.", "search": "The learned potential PET-MAD-S v1.6.0 and then PET-OMat-S v1.0.0, corrected to this case's 23 r²SCAN+rVV10 points, proposed the structures. From 6 unlike places it found 2 sites and traced 2 paths between sites. Exchange with the surface's atoms isn't covered. Every energy here is DFT's, but which sites a saddle joins, and the stability of each point in other directions, rest on that corrected potential.", "left_out": "The energies have no zero-point or thermal part, and no spin–orbit coupling. The cell is neutral, and the surface has no defects but those named."}, "known_errors": ["Against 87 measured barriers on flat faces, mostly of metals, r²SCAN+rVV10's median error is 26% (0.08 eV), more often too high than too low, which misses our mark of 20%. Between cases that share an adatom or a substrate and differ by over 0.1 eV, it has the right order in 169 of 186 pairs, with a mean error of 47% of the mean difference. The measurements have errors too, and those of different laboratories sometimes differ severalfold. Only 9 of them aren't on metals (Ge(001), Si(001), TiO2(110), graphene), and there the median error is 31% (0.09 eV), or 26% in PBEsol.", "Against 26 measured adsorption energies of metal atoms, nearly all on metals, r²SCAN+rVV10's median error is 26% (0.53 eV; always guessing the measured median gives 15%), and it binds too strongly in 21. That misses our mark of 10%.", "A harder search from other starts, begun on another potential, was made for 10 random cases of this sort. It changed 1 of 8 barriers by over 0.03 eV (+0.03 eV), and 1 more had a value in only one of the searches. Rearranged structures are only met by chance, and it met one over 0.1 eV below the usual search's lowest in none of those cases. In one its lowest site was 0.4 eV (15%) higher.", "In 5 random cases on sheets, a wider cell changed barriers by a mean of 0.01 eV (2% of their mean size) and at most 0.02 eV, and adsorption energies by a mean of 0.03 eV (1% of their mean size) and at most 0.08 eV. In 1 case the larger cell gave no barrier."], "meanings": "An adsorption energy is from the clean slab and the free atom, and is negative where the atom binds. A barrier for hopping is the highest saddle on the lowest route that was found from the adatom's lowest site to a copy of it, less that site's energy. A structure counts as rearranged, and not as a site, if an atom of the slab has left its place, or if the adatom lies over 2 Å below where it would touch the slab from above (by covalent radii).", "energies_eV": {"barrier for hopping, in the easiest direction": {"r²SCAN+rVV10": 0.686, "HSE06": 0.75}, "adsorption energy": {"r²SCAN+rVV10": -2.633, "HSE06+D3(BJ)": -2.857}}, "agreement_between_methods": ["The barrier for hopping spans 0.173 eV among these 4 methods, or 23% of their mean size.", "The adsorption energy spans 0.561 eV among these 4 methods, or 19% of their mean size.", "They agree on the sign of each energy that more than one of them gives."], "rates_per_second": {"about": "At 25, 100, 250 and 400 °C, for crossing one copy of that saddle from the site that its barrier counts from, by transition-state theory with no tunnelling or recrossing. Every method takes r²SCAN+rVV10's prefactors, which treat the adatom alone, on a held slab, as a quantum harmonic oscillator. The prefactors haven't been checked against measurements, and an error of 0.1 eV in a barrier changes a rate 49-fold at 25 °C and 5.6-fold at 400 °C.", "hopping, in the easiest direction": {"prefactor": "6.9e12, 6.8e12, 6.7e12, 6.6e12 (from vibrations of 4.6, 4.6 and 5.6 THz at the site, and 4.0 and 4.5 THz across the saddle)", "r²SCAN+rVV10": "1.7e1, 3.7e3, 1.6e6, 4.9e7", "rev-vdW-DF2": "7.4e-1, 3.0e2, 2.7e5, 1.2e7", "PBEsol": "2.1e-2, 1.7e1, 3.5e4, 2.5e6", "HSE06": "1.4e0, 5.0e2, 4.0e5, 1.6e7", "fastest_over_slowest": "8.4e2, 2.2e2, 46, 20"}}, "routes_in_r²SCAN+rVV10": {"barrier for hopping, in the easiest direction": "Routes of this height span the whole plane. On the corrected potential one of them has 2 moves, of 1.9 and 1.9 Å, and advances by (-1.6, -2.7) Å."}, "sites_and_saddles_in_r²SCAN+rVV10": {"lowest site": {"place": "the site above Mo", "nearest_neighbours_A": "3 S at 2.37, 1 Mo at 2.94", "height_over_the_clean_slab's_outermost_atom_A": 1.44, "most_displaced_atom_of_the_slab": "S, by 0.16 Å", "adatom's_Bader_charge_e": 1.11, "adatom's_Hirshfeld_moment_muB": 2.63, "cell's_moment_muB": 5.0, "highest_filled_and_lowest_empty_level_at_the_sampled_k_points_from_the_vacuum_eV": {"r²SCAN+rVV10": [-4.23, -3.46], "HSE06+D3(BJ)": [-4.38, -3.24]}, "atoms_around_the_adatom_A": "Nb 0.00 0.00 0.00; S 1.69 0.98 -1.34; S -1.69 0.98 -1.34; S 0.00 -1.95 -1.34; Mo 0.00 0.00 -2.94; S -3.19 -1.84 -1.44; S 0.00 3.68 -1.44; S 3.19 -1.84 -1.44"}, "saddle of the hop": {"energy_over_the_lowest_site_eV": 0.686, "place": "0.7 Å from a hexagon's centre", "nearest_neighbours_A": "2 S at 2.39", "height_over_the_clean_slab's_outermost_atom_A": 1.73, "most_displaced_atom_of_the_slab": "S, by 0.08 Å", "adatom's_Bader_charge_e": 0.84, "adatom's_Hirshfeld_moment_muB": 3.34, "cell's_moment_muB": 5.0, "highest_filled_and_lowest_empty_level_at_the_sampled_k_points_from_the_vacuum_eV": {"r²SCAN+rVV10": [-4.29, -3.83], "HSE06+D3(BJ)": [-4.28, -3.56]}, "adatom's_rough_share_of_the_motion_along_the_path": 0.92, "atoms_around_the_adatom_A": "Nb 0.00 0.00 0.00; S 1.03 -1.31 -1.71; S -0.62 1.55 -1.71; S -2.13 -1.23 -1.68; S 2.59 1.50 -1.71; Mo 1.02 0.59 -3.29; Mo -0.57 -2.17 -3.28; Mo -2.17 0.59 -3.28"}, "other site 1": {"energy_over_the_lowest_site_eV": 0.303, "place": "a hexagon's centre", "nearest_neighbours_A": "3 S at 2.24, 3 Mo at 3.14", "height_over_the_clean_slab's_outermost_atom_A": 1.07, "most_displaced_atom_of_the_slab": "S, by 0.29 Å", "adatom's_Bader_charge_e": 1.29, "adatom's_Hirshfeld_moment_muB": 0.72, "cell's_moment_muB": 1.0, "highest_filled_and_lowest_empty_level_at_the_sampled_k_points_from_the_vacuum_eV": {"r²SCAN+rVV10": [-4.72, -4.06]}, "atoms_around_the_adatom_A": "Nb 0.00 0.00 0.00; S 0.00 2.06 -0.89; S -1.78 -1.03 -0.89; S 1.78 -1.03 -0.89; Mo -1.55 0.90 -2.58; Mo 1.56 0.90 -2.58; Mo 0.00 -1.80 -2.58; S -3.19 1.84 -1.08; S 3.19 1.84 -1.08; S 0.00 -3.68 -1.08"}}, "clean_surface": {"band_edges_on_a_Γ_centred_3x3_mesh_from_the_vacuum_eV": {"r²SCAN+rVV10": [-6.16, -4.39], "HSE06+D3(BJ)": [-6.38, -4.23]}, "the_same_at_the_k_points_of_the_adatom's_runs,_which_can_miss_the_edges": {"r²SCAN+rVV10": [-6.16, -4.21], "HSE06+D3(BJ)": [-6.42, -4.01]}}, "free_atom": {"moment_muB": {"r²SCAN+rVV10": 5.0, "rev-vdW-DF2": 5.0, "PBEsol": 5.0, "HSE06+D3(BJ)": 5.0}, "has_fractional_occupations_in": ["rev-vdW-DF2", "PBEsol"]}, "run_times": ["r²SCAN+rVV10 scan of a sheet's lattice constant in the DFT code (3 atoms): 13 s on 8 vCPUs (AMD EPYC).", "r²SCAN+rVV10 relaxation of a clean slab (48 atoms): 111 s on 16 vCPUs (AMD EPYC).", "search for sites and paths on the learned potential PET-MAD-S v1.6.0 (49 atoms): 82 s on 8 vCPUs (AMD EPYC).", "r²SCAN+rVV10 single points that steer the search in the DFT code, 5 runs (49 atoms): 98 to 209 s each on 16 vCPUs (Intel Xeon, Intel Xeon 6975P-C).", "search for sites and paths on the learned potential PET-OMat-S v1.0.0, corrected to the DFT points so far, 3 runs (49 atoms): 95 to 144 s each on 8 vCPUs (AMD EPYC).", "r²SCAN+rVV10 points that settle a minimum, and its search for lower states, in the DFT code, 2 runs (49 atoms): 259 to 402 s each on 16 vCPUs (AMD EPYC, Intel Xeon 6975P-C).", "r²SCAN+rVV10 points that settle a saddle, and its search for lower states, in the DFT code (49 atoms): 521 s on 16 vCPUs (Intel Xeon).", "r²SCAN+rVV10 single point of a clean slab, with the search for lower states, in the DFT code (48 atoms): 105 s on 16 vCPUs (AMD EPYC).", "r²SCAN+rVV10 states of a free atom in the DFT code (1 atoms): 89 s on 8 vCPUs (AMD EPYC).", "r²SCAN+rVV10 single point of a clean slab, for its band edges, in the DFT code (48 atoms): 6 s on one H200.", "r²SCAN+rVV10 single points for the adatom's vibrations in the DFT code, 2 runs (49 atoms): 136 to 197 s each on 16 vCPUs (AMD EPYC, Intel Xeon).", "rev-vdW-DF2 scan of a sheet's lattice constant in the DFT code (3 atoms): 16 s on 8 vCPUs (AMD EPYC).", "rev-vdW-DF2 relaxation of a clean slab, 2 runs (48 atoms): 12 to 43 s each on 16 vCPUs (AMD EPYC).", "rev-vdW-DF2 single point of a clean slab, with the search for lower states, in the DFT code (48 atoms): 37 s on 16 vCPUs (AMD EPYC).", "rev-vdW-DF2 states of a free atom in the DFT code (1 atoms): 267 s on 8 vCPUs (AMD EPYC).", "rev-vdW-DF2 points that settle a minimum, and its search for lower states, in the DFT code (49 atoms): 168 s on 16 vCPUs (Intel Xeon).", "rev-vdW-DF2 points that settle a saddle, and its search for lower states, in the DFT code (49 atoms): 131 s on 16 vCPUs (AMD EPYC).", "PBEsol scan of a sheet's lattice constant in the DFT code (3 atoms): 12 s on 8 vCPUs (AMD EPYC).", "PBEsol relaxation of a clean slab, 2 runs (48 atoms): 7 to 41 s each on 16 vCPUs (AMD EPYC).", "PBEsol single point of a clean slab, with the search for lower states, in the DFT code (48 atoms): 29 s on 16 vCPUs (AMD EPYC).", "PBEsol states of a free atom in the DFT code (1 atoms): 28 s on 8 vCPUs (AMD EPYC).", "PBEsol points that settle a minimum, and its search for lower states, in the DFT code (49 atoms): 90 s on 16 vCPUs (Intel Xeon 6975P-C).", "PBEsol points that settle a saddle, and its search for lower states, in the DFT code (49 atoms): 257 s on 16 vCPUs (AMD EPYC 9755).", "HSE06+D3(BJ) single point of a clean slab, with the search for lower states, in the DFT code (48 atoms): 26 s on one H100.", "HSE06+D3(BJ) states of a free atom in the DFT code (1 atoms): 329 s on 8 vCPUs (AMD EPYC 9755).", "HSE06+D3(BJ) single point of a clean slab, for its band edges, in the DFT code (48 atoms): 9 s on one H100.", "HSE06+D3(BJ) single points, with the search for lower states, in the DFT code (49 atoms): 2,786 s on 32 vCPUs (AMD EPYC 9755)."]}